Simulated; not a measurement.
{"formula": "TaTe3", "space_group": "P2_1/m", "property": "optical response and colour of a metal", "method": {"name": "r²SCAN+rVV10", "program": "dft", "known_error": "In our tests on 21 metals, its reflectance near 633 nm missed the measured one by 4 percentage points in the median, but by 19 to 28 in copper, TiN and AuAl₂, and in an earlier test by 38 in VN."}, "notes": ["The spectrum is that of independent particles, without local fields or spin–orbit coupling. The free electrons' damping isn't calculated, but taken as 0.1 eV. The transitions between bands are smeared by 0.1 eV, and their lifetimes, which would smooth peaks and dips, are left out.", "A reflectance is a flat surface's at normal incidence, and the colour is that of its mirror reflection in daylight. They and ε are means over polarisations. The film is free-standing and has that mean ε, and the sunlight is AM1.5G. The sphere is far smaller than the wavelength, and a value for a range is a mean over photon energy.", "Local fields would change ε most for light polarised perpendicular to its layers.", "The lowest plasmon is taken as the first energy at which ε₁ rises through zero with an ε₂ under 2, or under 5 if that zero is sharp. The strongest peak of energy loss can lie far higher. Over 8 eV ε₁ often grazes zero, so the plasmon can be many eV wide, and another zero could have counted. Its energy hasn't been tested against measurement."], "structure": {"cell": {"a": 6.263, "b": 3.667, "c": 10.104, "beta": 102.95}, "sites": [["Ta", "2e", 0.2432, 0.25, 0.1802], ["Te", "2e", 0.4477, 0.25, 0.6766], ["Te", "2e", 0.7802, 0.25, 0.0369], ["Te", "2e", 0.9321, 0.25, 0.6611]], "relaxed_in": "r²SCAN+rVV10", "starting_structure": "a calculated one from the Alexandria database"}, "values": {"unscreened_plasma_energy_of_free_electrons_eV": 3.38, "least_unscreened_plasma_energy_over_polarisations_eV": 0.7, "polarisation_of_plasmon_and_onset": "in the direction in which the crystal conducts best", "lowest_plasmon_eV": 18.17, "interband_onset_eV": null, "reflectance_percent": {"450 nm": 42, "550 nm": 44, "633 nm": 46, "650 nm": 45}, "permittivity_at_633_nm": {"ε1": 5.1, "ε2": 13}, "interband_ε2": {"0.5 eV": 33, "0.75 eV": 18, "1 eV": 19, "1.25 eV": 15, "1.5 eV": 13, "2 eV": 13, "3 eV": 10, "5 eV": 11}, "colour_CIELAB": {"L*": 72, "a*": 0, "b*": 3, "C*": 3}, "sunlight_absorbed_by_an_opaque_piece_percent": 53, "daylight_through_a_10_nm_film_percent": 35, "width_of_hyperbolic_range_eV": 0.43, "absorption_of_a_small_sphere_in_water_um2_per_um3": {"400 to 700 nm": 14, "700 to 1350 nm": 5.8}, "mean_interband_ε2_from_800_to_2500_nm": 18}, "ground_state": {"method": "r²SCAN+rVV10", "program": "dft", "energy_above_hull_meV_per_atom": 58, "magnetic_order": "none"}, "notes_on_the_results": {"notes": ["The free electrons' plasma energy is 3.38 eV (5.4 along a, 2.2 along b and 0.7 perpendicular to the ab plane). The plasmon is given for light polarised in the direction in which the crystal conducts best. That polarisation's ε₁ first rises through zero at 3.52 eV, but with an ε₂ of 8.4 that is too damped to count as a plasmon. The lowest zero that is sharp, or has little loss, is the plasmon at 18.17 eV.", "For light polarised in the direction in which the crystal conducts best, the ε₂ of the transitions between bands is already over 1 at 0.3 eV, the lowest energy that is looked at, so no onset is given. A clear window, in which it stays under 1 just above the plasmon, is looked for only where the plasmon lies under 5 eV.", "At 633 nm, by axis, ε is −6.1 + 19i at 11° from a, 9.3 + 12i along b and 12 + 9.6i at 24° from c. Depending on the polarisation, the reflectance runs from 38 to 60%, a contrast of 22 points.", "The absorption of a small sphere of it in water has no strong, clear peak between 0.5 and 5 eV, but rises to 46 μm² per μm³ by 5 eV. The sphere's plasmon needs ε₁ near −3.5 and a small ε₂.", "From 0.3 eV, the lowest energy that is looked at, to 0.73 eV the crystal is hyperbolic: ε₁ is negative for one polarisation and positive for another, and in both larger in size than ε₂. The loss matters least at 0.30 eV, where ε is −236 + 127i along a and 20 + 11i perpendicular to the ab plane. Its upper end is set by the negative ε₁, and just beyond it ε is −30 + 31i nearly perpendicular to the bc plane.", "The remaining notes are on the crystal's structure and ground state.", "Another structure of this formula, one built by analogy with a form of TaSe₃, in space group P2_1/m too but with its atoms arranged differently, lies 56 meV per atom below the crystal."]}, "run_times": {"this_property": ["r²SCAN+rVV10 single point with independent-particle optics (8 atoms, 280 k-points, 134 bands, k·p interpolation between the k-points): 55 s on 16 vCPUs (AMD EPYC)."]}}